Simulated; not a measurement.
{"formula": "NaCaHCl2", "space_group": "P4/nmm", "property": "electric field gradients and quadrupole couplings", "method": {"name": "r²SCAN", "program": "dft", "known_error": "In our tests on 74 crystals, 83 quadrupole couplings of various elements lay typically 10% from the measured ones, and within 25% four times in five, though small ones can be far off."}, "notes": ["The gradients are for atoms at rest. Vzz is the tensor's principal value of largest size. A coupling is the size of eQVzz/h, for the isotope's tabulated quadrupole moment Q (Stone, IAEA, INDC(NDS)-0833, 2021). A site's number counts its element's sites in the structure's order.", "Our tests had no ²H.", "The remaining notes are on the crystal's structure and ground state.", "The gap in r²SCAN is typically 20 to 30% too narrow, by our tests."], "values": {"sites": {"Na": {"Vzz_1e21_V_per_m2": 0.45, "asymmetry": 0.0, "isotope": "23Na", "quadrupole_coupling_size_MHz": 1.12, "highest_NQR_line_MHz": 0.562}, "Ca": {"Vzz_1e21_V_per_m2": 1.48, "asymmetry": 0.0, "isotope": "43Ca", "quadrupole_coupling_size_MHz": 1.46, "highest_NQR_line_MHz": 0.312}, "H": {"Vzz_1e21_V_per_m2": 0.012, "asymmetry": 0.0, "isotope": "2H", "quadrupole_coupling_size_MHz": 0.0008, "highest_NQR_line_MHz": 0.0006}, "Cl1": {"Vzz_1e21_V_per_m2": -3.43, "asymmetry": 0.0, "Vzz_axis": "along c (towards a neighbouring Na)", "isotope": "35Cl", "quadrupole_coupling_size_MHz": 6.77, "highest_NQR_line_MHz": 3.38}, "Cl2": {"Vzz_1e21_V_per_m2": 0.79, "asymmetry": 0.0, "Vzz_axis": "along c (towards a neighbouring Na)", "isotope": "35Cl", "quadrupole_coupling_size_MHz": 1.55, "highest_NQR_line_MHz": 0.777}}}, "structure": {"origin_choice": 2, "cell": {"a": 3.835, "c": 12.981}, "sites": [["Na", "2c", 0.25, 0.25, 0.398], ["Ca", "2c", 0.25, 0.25, 0.8989], ["H", "2a", 0.75, 0.25, 0], ["Cl", "2c", 0.25, 0.25, 0.1832], ["Cl", "2c", 0.25, 0.25, 0.6145]], "relaxed_in": "r²SCAN", "starting_structure": "a calculated one from the Alexandria database"}, "ground_state": {"method": "r²SCAN", "program": "dft", "energy_above_hull_meV_per_atom": 20, "magnetic_order": "none"}, "notes_on_the_results": {"notes": ["By Löwdin's projections, Cl1's p orbital along the axis of Vzz holds 1.88 electrons, and the two across it 1.83 each on average; Cl2's p orbital along the axis of Vzz holds 1.92 electrons, and the two across it 1.93 each on average. These counts move charge from anions to cations, so they compare only between sites with like neighbours, and to about 0.03 electron. In our tests an imbalance of under 0.2 electron followed the gradient poorly."]}, "run_times": {"this_property": ["r²SCAN single point with electric field gradients (10 atoms, 196 k-points): 8 s on 4 vCPUs (Intel Xeon).", "r²SCAN single point (10 atoms, 196 k-points): 13 s on 4 vCPUs (Intel Xeon).", "Together these used 84 vCPU-seconds."]}}